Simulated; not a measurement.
{"formula": "Mn3Si2Se6", "space_group": "P-31c", "property": "band gap and magnetic moments under pressure", "method": {"name": "r²SCAN, from cells of slightly less and more volume with the shape and atoms relaxed, at 0 K", "program": "dft", "known_error": "In our tests of r²SCAN on nine mostly stiff crystals without moments, the gap's dE/d ln V was on average 1.0 eV from the measured one and its dE/dP 7 meV per GPa, though a soft crystal's error per GPa can be many times that, and those tests say nothing of a magnet's slopes."}, "notes": ["The remaining notes are on the crystal's structure and ground state.", "r²SCAN can choose the wrong magnetic order, or give one to a crystal that really has none."], "caution": "The crystal's structure or ground state is in some doubt; see the notes after the results.", "structure": {"cell": {"a": 6.501, "c": 13.514}, "sites": [["Mn", "2c", "1/3", "2/3", 0.25], ["Mn", "4f", "1/3", "2/3", -0.0037], ["Si", "4e", 0, 0, 0.0849], ["Se", "12i", -0.0038, 0.3385, 0.6265]], "relaxed_in": "r²SCAN", "starting_structure": "a calculated one from the Materials Project"}, "values": {"gap_slope_with_pressure_meV_per_GPa": -66.4, "gap_slope_with_log_volume_eV": 3.0, "least_direct_gap_slope_with_log_volume_eV": 3.31, "log_moment_slope_with_log_volume": 0.16, "hydrostatic_bulk_modulus_GPa": 45.1}, "ground_state": {"method": "r²SCAN", "program": "dft", "energy_above_hull_meV_per_atom": 9, "band_gap_eV": 1.33, "magnetic_order": "ferrimagnetic"}, "notes_on_the_results": {"notes": ["With 2% less and more volume (steps of 0.02 in ln V), and the shape and atoms relaxed, in the same magnetic order, the pressure changes by +0.94 and −0.86 GPa, which is a bulk modulus of 45.1 GPa. Each 1% of volume changes a by 0.24% and c by 0.51%.", "The r²SCAN gap changes by −61 meV when squeezed and by +58 meV when stretched, so dE/d ln V is 3.00 eV and dE/dP is −66.4 meV per GPa.", "The least direct gap changes by −67 meV when squeezed and by +66 meV when stretched, so its dE/d ln V is 3.31 eV and its dE/dP is −73.3 meV per GPa.", "The integral of the spin density's size, which is 1.30 μB per atom, changes by −0.33% when squeezed and by +0.31% when stretched, so d ln m/d ln V is 0.16. The net moment doesn't change.", "The remaining notes are on the crystal's structure and ground state.", "In rougher runs, whose k-points may differ, another magnetic order lies only 0.3 meV per Mn below the one that is given, and has a gap in r²SCAN that is about 0.5 eV wider.", "Without a U, the gap in r²SCAN of a compound with moments on an open d shell can be several times too narrow."]}, "run_times": {"this_property": ["r²SCAN relaxation in a fixed cell, 5 runs (22 atoms, 108 k-points, spin-polarised): from 29 s (1 step) to 86 s (5 steps) on 16 vCPUs (Intel Xeon), summing to 4.0 min.", "r²SCAN single point with band energies, 3 runs (22 atoms, 108 k-points, bands at 20 k-points, spin-polarised): 23 to 40 s each on 16 vCPUs (Intel Xeon), summing to 95 s.", "Together these used 89 vCPU-minutes."]}}